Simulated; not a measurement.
{"title": "Se in place of Ge, by its depth in Cl-covered Ge(001)-2×1", "sort": "surface segregation", "process": "epitaxy on Ge from the vapour, or its doping, pretreatment or contamination", "equation": "Se (deep) + Ge (shallow) → Se (shallow) + Ge (deep)", "surface": "Cl-covered Ge(001)-2×1: rows of dimers, four to a cell. Each dangling bond bears Cl.", "series": [{"series": "surface segregation, as the dopant changes (crystal: Ge; face: (001)-2×1; cover: Cl; in a cell of four dimers)", "what_changes": "the dopant", "here": "Se"}, {"series": "surface segregation, as the crystal changes (dopant: Se; face: (001)-2×1; cover: Cl)", "what_changes": "the crystal", "here": "Ge, in a cell of four dimers"}, {"series": "surface segregation, as the cover changes (dopant: Se; crystal: Ge; face: (001)-2×1; in a cell of four dimers)", "what_changes": "the cover", "here": "Cl"}, {"series": "surface segregation, as the face changes (dopant: Se; crystal: Ge; cover: Cl)", "what_changes": "the face", "here": "(001)-2×1, in a cell of four dimers"}], "method": {"slab": "The slab has 14 atomic layers, and was built at the bulk's r²SCAN+rVV10 lattice constants. Its lowest two layers are held, as is the underside's ending of H. The top's reconstruction and cover were chosen, and weren't tested against others. The dopant was relaxed from the lattice's sites, and from those with four neighbours in the lattice also with one bond stretched. No other form, such as an interstitial, was searched for. For this record DFT relaxed all but the 32 held atoms of the slab's 136 (Ge₁₁₁H₁₆SeCl₈), in a periodic cell of 11.31 by 11.31 Å at 90° (1.28 nm²) that is 35 Å high.", "dft": "Plane-wave PAW DFT in our DFT code, with a cutoff of 510 eV (around which the plane waves fade out), a 2×2 mesh of k-points shifted from Γ by 0.5 and 0.5 of a step, Gaussian smearing of 0.02 eV and a dipole correction. Each gas is one molecule in a box, at the same cutoff. Structures were converged on r²SCAN+rVV10's own forces, to 0.03 eV/Å unless a doubt says otherwise, by our optimiser, in which a learned potential only chooses the next point. Each energy is then a single point with a search for lower electronic states, magnetic ones included. The values in HSE06-D3(BJ), rev-vdW-DF2 and RPBE are such single points on r²SCAN+rVV10's structures, and not those methods' own minima or saddles. RPBE has no dispersion term, so can put a state that dispersion binds, as it does a large adsorbed molecule, far too high.", "search": "Each slab was relaxed by DFT from the built lattice, with no search for rebuilt forms, so a lower form may exist."}, "known_errors": ["This sort of step missed our check against measurements. Against 6 measured segregation enthalpies on Si(001) and Ge(001), r²SCAN+rVV10 was off by 0.29 eV on average (53% of their mean size), and too low in 4. On the same structures the error was 0.30 eV (53%) in HSE06-D3(BJ), 0.26 eV (47%) in rev-vdW-DF2, 0.28 eV (51%) in RPBE. Of 9 differences over 0.3 eV between those cases, r²SCAN+rVV10 had the right sign in 8, and was off by 0.39 eV (72%) on average. The references are all one laboratory's, from growth that may not have reached equilibrium, and no compound was checked.", "On our structures, mostly of non-metals, VASP's single points repeated 133 of r²SCAN+rVV10's barriers to 0.008 eV on average (1% of their mean size), and 159 reaction energies to 0.012 eV (1%). A finer k-mesh moved such values by under 0.01 eV on average (under 1%), and by 0.17 eV at most.", "Segregation energies can depend more on the k-mesh than that average, where the dopant gives a carrier. A dopant can also give its carrier to the surface's own states, and its energy then needn't have levelled off by the deep reference's layer.", "Energies are electronic ones, extrapolated to no smearing, with no zero-point, thermal or entropy terms and no spin–orbit coupling. They hold for this slab and coverage, and the slab's size wasn't varied for this case."], "doubts": ["Some of these results are doubtful; see the notes after them."], "values": [{"quantity": "segregation energy to the top atomic layer, with further reactions", "definition": "The neutral slab's energy with the Se atom there, less that with it in the ninth atomic layer, so it's negative where the shallower site is favoured. There is one Se atom to 128 Å² of the face, so neither state is the dilute bulk's. In a covered site the Se atom starts bonded to that site's Cl. It isn't that of the equation as written, since other bonds have changed too (in the state “Se in the top atomic layer”, Ge3–Cl135 formed, and Se6–Cl135 parted).", "eV": {"r²SCAN+rVV10": -1.22, "HSE06-D3(BJ)": -1.34, "rev-vdW-DF2": -0.97, "RPBE": -0.75}, "agreement": "The slab's 3 methods with dispersion agree on the sign, and span 0.37 eV, or 30% of r²SCAN+rVV10's value. RPBE, without dispersion, has the same sign as r²SCAN+rVV10."}, {"quantity": "segregation energy to the second atomic layer", "definition": "The neutral slab's energy with the Se atom there, less that with it in the ninth atomic layer, so it's negative where the shallower site is favoured. There is one Se atom to 128 Å² of the face, so neither state is the dilute bulk's. In a covered site the Se atom starts bonded to that site's Cl.", "eV": {"r²SCAN+rVV10": -0.43, "HSE06-D3(BJ)": -0.47, "rev-vdW-DF2": -0.39, "RPBE": -0.41}, "agreement": "The slab's 3 methods with dispersion agree on the sign, and span 0.08 eV, or 19% of r²SCAN+rVV10's value. RPBE, without dispersion, has the same sign as r²SCAN+rVV10."}, {"quantity": "segregation energy to the third atomic layer (between the dimer rows)", "definition": "As for the value before, at this site.", "eV": {"r²SCAN+rVV10": -0.14, "HSE06-D3(BJ)": -0.23, "rev-vdW-DF2": -0.15, "RPBE": -0.17}, "agreement": "The slab's 3 methods with dispersion agree on the sign, and span 0.09 eV, or 64% of r²SCAN+rVV10's value. RPBE, without dispersion, has the same sign as r²SCAN+rVV10."}, {"quantity": "segregation energy to the third atomic layer (under a dimer row)", "definition": "As for the value before, at this site.", "eV": {"r²SCAN+rVV10": -0.76, "HSE06-D3(BJ)": -0.88, "rev-vdW-DF2": -0.73, "RPBE": -0.65}, "agreement": "The slab's 3 methods with dispersion agree on the sign, and span 0.15 eV, or 20% of r²SCAN+rVV10's value. RPBE, without dispersion, has the same sign as r²SCAN+rVV10."}, {"quantity": "segregation energy to the fourth atomic layer (between the dimer rows)", "definition": "As for the value before, at this site.", "eV": {"r²SCAN+rVV10": -0.15, "HSE06-D3(BJ)": -0.11, "rev-vdW-DF2": -0.19, "RPBE": -0.23}, "agreement": "The slab's 3 methods with dispersion agree on the sign, and span 0.08 eV, or 53% of r²SCAN+rVV10's value. RPBE, without dispersion, has the same sign as r²SCAN+rVV10."}, {"quantity": "segregation energy to the fourth atomic layer (under a dimer row)", "definition": "As for the value before, at this site.", "eV": {"r²SCAN+rVV10": -0.01, "HSE06-D3(BJ)": -0.02, "rev-vdW-DF2": -0.01, "RPBE": 0.01}, "agreement": "The slab's 3 methods with dispersion agree on the sign, and span 0.01 eV."}, {"quantity": "segregation energy to the sixth atomic layer", "definition": "As for the value before, at this site.", "eV": {"r²SCAN+rVV10": -0.01, "HSE06-D3(BJ)": -0.01, "rev-vdW-DF2": -0.03, "RPBE": -0.03}, "agreement": "The slab's 3 methods with dispersion agree on the sign, and span 0.02 eV."}, {"quantity": "segregation energy to the top atomic layer, with that site's Cl gone to the gas as ½ Cl₂", "definition": "The energy of the slab with a bare Se atom in its top layer and of half a Cl₂ molecule, less that of the wholly covered slab with the Se atom in the ninth atomic layer.", "eV": {"r²SCAN+rVV10": 0.14, "HSE06-D3(BJ)": 0.11, "rev-vdW-DF2": 0.14, "RPBE": -0.18}, "agreement": "The slab's 3 methods with dispersion agree on the sign, and span 0.03 eV, or 21% of r²SCAN+rVV10's value. RPBE, without dispersion, has the opposite sign to r²SCAN+rVV10."}], "notes": ["In HSE06-D3(BJ) the total moment of the state “Se in the top atomic layer, without that site's Cl” doesn't fit the number of electrons, since levels are partly filled over the k-points. A state with a gap may lie lower in that method."], "states": {"about": "All of these are r²SCAN+rVV10's, unless a key names another method. An atom's number is its place in the cell, and a bonded neighbour is any atom within about 1.3 times the sum of the covalent radii, which at a saddle can be a mere contact. Bader's charges are left out where their basins were doubtful, and on a slab with covalent bonds between like atoms, where their signs can mislead. Löwdin's are on another scale, and are too positive by the electrons that their orbitals miss, as their mean shows. A slab's gap and edges are those of the whole thin slab at its k-points, surface states and underside included, so they aren't the material's own. Those points omit Γ, so they can overstate even the slab's gap, and serve only to compare states. Where a molecule has no bound empty level, its LUMO is a state of its box. The dipole is the whole cell's, and is positive where its positive end is on top.", "each": [{"state": "Se in the top atomic layer", "formula": "Ge₁₁₁H₁₆SeCl₈", "forms_relaxed_by_dft": 1, "bonded_neighbours_Å": {"Se6": "Ge12 2.51, Ge13 2.51, Ge8 2.52"}, "loewdin_charges_e": {"Se6": 0.1, "mean of all atoms": 0.03}, "gap_eV": {"r²SCAN+rVV10": 0.92, "HSE06-D3(BJ)": 1.28}, "band_edges_from_the_vacuum_eV": {"r²SCAN+rVV10": {"highest_filled": -6.26, "lowest_empty": -5.34}, "HSE06-D3(BJ)": {"highest_filled": -6.49, "lowest_empty": -5.2}}, "dipole_e_Å": -1.08, "positions_Å": "Se6 6.24 6.23 25.29; Ge8 8.01 8.01 25.08; Ge12 7.16 4.36 23.90; Ge13 4.36 7.15 23.90"}, {"state": "Se in the second atomic layer", "formula": "Ge₁₁₁H₁₆SeCl₈", "forms_relaxed_by_dft": 2, "bonded_neighbours_Å": {"Se12": "Ge22 2.53, Ge4 2.54, Ge6 2.54, Ge20 2.81"}, "loewdin_charges_e": {"Se12": 0.06, "mean of all atoms": 0.03}, "gap_eV": {"r²SCAN+rVV10": 0.5, "HSE06-D3(BJ)": 0.67}, "band_edges_from_the_vacuum_eV": {"r²SCAN+rVV10": {"highest_filled": -5.49, "lowest_empty": -4.99}, "HSE06-D3(BJ)": {"highest_filled": -5.54, "lowest_empty": -4.86}}, "dipole_e_Å": -0.87, "positions_Å": "Ge4 9.33 3.50 25.39; Ge6 6.33 6.51 25.40; Se12 7.28 4.45 24.24; Ge20 5.67 2.84 22.59; Ge22 8.58 5.75 22.50"}, {"state": "Se in the third atomic layer (between the dimer rows)", "formula": "Ge₁₁₁H₁₆SeCl₈", "forms_relaxed_by_dft": 2, "bonded_neighbours_Å": {"Se20": "Ge9 2.52, Ge26 2.52, Ge27 2.52, Ge12 2.95"}, "loewdin_charges_e": {"Se20": 0.06, "mean of all atoms": 0.03}, "gap_eV": {"r²SCAN+rVV10": 0.6, "HSE06-D3(BJ)": 0.85}, "band_edges_from_the_vacuum_eV": {"r²SCAN+rVV10": {"highest_filled": -6.03, "lowest_empty": -5.43}, "HSE06-D3(BJ)": {"highest_filled": -6.19, "lowest_empty": -5.34}}, "dipole_e_Å": -1.13, "positions_Å": "Ge9 4.12 1.30 23.84; Ge12 7.08 4.26 24.52; Se20 5.60 2.78 22.44; Ge26 7.12 1.32 21.05; Ge27 4.15 4.30 21.05"}, {"state": "Se in the third atomic layer (under a dimer row)", "formula": "Ge₁₁₁H₁₆SeCl₈", "forms_relaxed_by_dft": 2, "bonded_neighbours_Å": {"Se22": "Ge14 2.50, Ge28 2.51, Ge30 2.51"}, "loewdin_charges_e": {"Se22": -0.02, "mean of all atoms": 0.03}, "gap_eV": {"r²SCAN+rVV10": 0.96, "HSE06-D3(BJ)": 1.32}, "band_edges_from_the_vacuum_eV": {"r²SCAN+rVV10": {"highest_filled": -6.43, "lowest_empty": -5.47}, "HSE06-D3(BJ)": {"highest_filled": -6.68, "lowest_empty": -5.36}}, "dipole_e_Å": -1.22, "positions_Å": "Ge14 9.83 7.00 23.91; Se22 8.42 5.59 22.38; Ge28 9.95 4.22 20.96; Ge30 7.04 7.12 20.96"}, {"state": "Se in the fourth atomic layer (between the dimer rows)", "formula": "Ge₁₁₁H₁₆SeCl₈", "forms_relaxed_by_dft": 2, "bonded_neighbours_Å": {"Se27": "Ge38 2.61, Ge35 2.61, Ge21 2.64, Ge20 2.64"}, "loewdin_charges_e": {"Se27": 0.03, "mean of all atoms": 0.03}, "gap_eV": {"r²SCAN+rVV10": 0.47, "HSE06-D3(BJ)": 0.6}, "band_edges_from_the_vacuum_eV": {"r²SCAN+rVV10": {"highest_filled": -5.61, "lowest_empty": -5.14}, "HSE06-D3(BJ)": {"highest_filled": -5.62, "lowest_empty": -5.02}}, "dipole_e_Å": -1.01, "positions_Å": "Ge20 5.72 2.77 22.81; Ge21 2.77 5.72 22.81; Se27 4.24 4.24 21.19; Ge35 2.78 2.78 19.60; Ge38 5.71 5.71 19.60"}, {"state": "Se in the fourth atomic layer (under a dimer row)", "formula": "Ge₁₁₁H₁₆SeCl₈", "forms_relaxed_by_dft": 2, "bonded_neighbours_Å": {"Se30": "Ge22 2.57, Ge24 2.57, Ge38 2.59, Ge40 2.60"}, "loewdin_charges_e": {"Se30": 0.05, "mean of all atoms": 0.03}, "gap_eV": {"r²SCAN+rVV10": 0.26, "HSE06-D3(BJ)": 0.39}, "band_edges_from_the_vacuum_eV": {"r²SCAN+rVV10": {"highest_filled": -5.44, "lowest_empty": -5.18}, "HSE06-D3(BJ)": {"highest_filled": -5.44, "lowest_empty": -5.05}}, "dipole_e_Å": -0.99, "positions_Å": "Ge22 8.58 5.56 22.49; Ge24 5.56 8.58 22.49; Se30 7.07 7.07 21.06; Ge38 5.52 5.52 19.67; Ge40 8.62 8.62 19.67"}, {"state": "Se in the sixth atomic layer", "formula": "Ge₁₁₁H₁₆SeCl₈", "forms_relaxed_by_dft": 2, "bonded_neighbours_Å": {"Se44": "Ge52 2.58, Ge36 2.61, Ge38 2.61, Ge54 2.64"}, "loewdin_charges_e": {"Se44": 0.04, "mean of all atoms": 0.03}, "gap_eV": {"r²SCAN+rVV10": 0.33, "HSE06-D3(BJ)": 0.47}, "band_edges_from_the_vacuum_eV": {"r²SCAN+rVV10": {"highest_filled": -5.51, "lowest_empty": -5.18}, "HSE06-D3(BJ)": {"highest_filled": -5.51, "lowest_empty": -5.04}}, "dipole_e_Å": -1.01, "positions_Å": "Ge36 8.51 2.66 19.84; Ge38 5.49 5.68 19.83; Se44 7.03 4.20 18.33; Ge52 5.56 2.73 16.81; Ge54 8.57 5.74 16.84"}, {"state": "Se in the ninth atomic layer", "formula": "Ge₁₁₁H₁₆SeCl₈", "forms_relaxed_by_dft": 2, "bonded_neighbours_Å": {"Se70": "Ge59 2.59, Ge77 2.60, Ge76 2.61, Ge62 2.63"}, "loewdin_charges_e": {"Se70": 0.04, "mean of all atoms": 0.03}, "gap_eV": {"r²SCAN+rVV10": 0.32, "HSE06-D3(BJ)": 0.46}, "band_edges_from_the_vacuum_eV": {"r²SCAN+rVV10": {"highest_filled": -5.57, "lowest_empty": -5.25}, "HSE06-D3(BJ)": {"highest_filled": -5.56, "lowest_empty": -5.1}}, "dipole_e_Å": -1.08, "positions_Å": "Ge59 4.16 4.16 15.55; Ge62 7.18 7.18 15.63; Se70 5.67 5.67 14.08; Ge76 7.16 4.15 12.58; Ge77 4.15 7.16 12.58"}, {"state": "Se in the top atomic layer, without that site's Cl", "formula": "Ge₁₁₁H₁₆SeCl₇", "forms_relaxed_by_dft": 1, "bonded_neighbours_Å": {"Se6": "Ge12 2.50, Ge13 2.50, Ge8 2.59"}, "loewdin_charges_e": {"Se6": 0.0, "mean of all atoms": 0.03}, "gap_eV": {"r²SCAN+rVV10": 0.0, "HSE06-D3(BJ)": 0.0}, "dipole_e_Å": -0.85, "positions_Å": "Se6 6.16 6.16 25.31; Ge8 7.98 7.98 25.20; Ge12 7.16 4.34 23.93; Ge13 4.34 7.16 23.93"}, {"state": "Cl₂ in the gas", "formula": "Cl₂", "bonded_neighbours_Å": {"Cl1": "Cl2 1.99"}, "loewdin_charges_e": {"Cl1": 0.05, "mean of all atoms": 0.05}, "homo_lumo_gap_eV": {"r²SCAN+rVV10": 3.47, "HSE06-D3(BJ)": 4.75}}]}, "notes_on_the_results": {"doubts": ["As DFT relaxed the state “Se in the top atomic layer”, Ge3–Cl135 formed, and Se6–Cl135 parted.", "The slab is bonded otherwise in the state “Se in the top atomic layer” than in “Se in the ninth atomic layer” (Ge3–Cl135 formed, and Se6–Cl135 parted), so the energy between them includes that rebuilding.", "The slab is bonded otherwise in the state “Se in the third atomic layer (under a dimer row)” than in “Se in the ninth atomic layer” (Ge12–Se22 parted), so the energy between them includes that rebuilding."]}, "run_times": ["r²SCAN+rVV10 relaxation in our DFT code, with the learned potential PET-MAD choosing the steps, 15 runs (136 atoms): 166 to 782 s each on 16 vCPUs (AMD EPYC, Intel Xeon).", "r²SCAN+rVV10 single point in our DFT code, with a search for lower electronic states, 15 runs (136 atoms): 393 to 1,481 s each on 16 vCPUs (AMD EPYC, AMD EPYC 9755, Intel Xeon, Intel Xeon 6975P-C).", "r²SCAN+rVV10 relaxation in our DFT code, with the learned potential PET-MAD choosing the steps (135 atoms): 308 s on 32 vCPUs (AMD EPYC).", "r²SCAN+rVV10 single point in our DFT code, with a search for lower electronic states (135 atoms): 258 s on 32 vCPUs (AMD EPYC).", "r²SCAN+rVV10 relaxation of a molecule in our DFT code, with the learned potential PET-MAD choosing the steps (2 atoms): 25 s on 8 vCPUs (AMD EPYC).", "r²SCAN+rVV10 single point of a molecule in our DFT code, with a search for lower electronic states (2 atoms): 19 s on 8 vCPUs (AMD EPYC).", "rev-vdW-DF2 single point in our DFT code, with a search for lower electronic states, 8 runs (136 atoms): 321 to 633 s each on 16 vCPUs (AMD EPYC, AMD EPYC 9755, Intel Xeon, Intel Xeon 6975P-C, Intel Xeon Platinum 8488C).", "RPBE single point in our DFT code, with a search for lower electronic states, 8 runs (136 atoms): 333 to 998 s each on 16 vCPUs (AMD EPYC, AMD EPYC 9755, Intel Xeon, Intel Xeon 6975P-C).", "HSE06-D3(BJ) single point in our DFT code, with a search for lower electronic states, 9 runs (135 to 136 atoms): 42 to 58 s each on one H100.", "rev-vdW-DF2 single point in our DFT code, with a search for lower electronic states (135 atoms): 419 s on 32 vCPUs (Intel Xeon).", "RPBE single point in our DFT code, with a search for lower electronic states (135 atoms): 146 s on 32 vCPUs (AMD EPYC).", "rev-vdW-DF2 single point of a molecule in our DFT code, with a search for lower electronic states (2 atoms): 15 s on 8 vCPUs (Intel Xeon).", "RPBE single point of a molecule in our DFT code, with a search for lower electronic states (2 atoms): 8 s on 8 vCPUs (Intel Xeon).", "HSE06-D3(BJ) single point of a molecule in our DFT code, with a search for lower electronic states (2 atoms): 13 s on 8 vCPUs (Intel Xeon).", "ωB97M-V single point of a molecule in our DFT code, with a search for lower electronic states (2 atoms): 32 s on 8 vCPUs (Intel Xeon)."]}